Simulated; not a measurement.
{"formula": "Ca2TaMoO6", "space_group": "C2/m", "property": "phonon spectrum", "method": {"name": "harmonic phonons by finite displacements in r²SCAN+U", "program": "Our DFT code for the forces and phonopy 4.13 for the interpolation, with our own scripts for the force constants and sums", "known_error": "In our tests of r²SCAN, 11 of 136 crystals with a measured structure had an imaginary mode, and in 7 crystals whose lowest mode was at 20i to 73i cm⁻¹, VASP's lay within 9 cm⁻¹ of it."}, "notes": ["The force constants are from frozen waves at 8 distinct wavevectors, on a superlattice that is at least 11 Å across.", "Its magnetic state has less symmetry than its space group, as has any distortion that comes with it, which can split modes, and where it makes two kinds of one named point, the softer is listed.", "The LO–TO splitting is from Born charges and ε∞ found by perturbation theory in our DFT code with PBEsol+U, on the crystal as relaxed in PBEsol+U, with a U of 4.38 eV on Mo, so the longitudinal modes and the highest frequency are less sure than the rest.", "The zone's boundary is listed only where a wave doubles the cell.", "The dispersion's lines are in the reciprocal axes of the conventional cell, and run from Γ up to the wave that doubles the primitive cell. A point with * is interpolated, which is least sure for the lowest branches, and can make a real mode imaginary. At ζ = 0 the longitudinal modes have their shift for that direction. The moments make some equivalent directions unlike. Each line is only one of those, and its indices don't say which.", "A negative frequency is an imaginary one.", "Wavevectors q are in the reciprocal axes of the conventional cell.", "The values leave out spin–orbit coupling.", "The remaining notes are on the crystal's structure and ground state.", "The gap in r²SCAN+U may be too narrow, but a U on Mo or W can also open a gap in a crystal that is really a metal.", "r²SCAN+U can choose the wrong magnetic order, or give one to a crystal that really has none."], "caution": "Some of these results are doubtful; see the notes after them.", "structure": {"cell": {"a": 9.623, "b": 5.62, "c": 5.602, "beta": 125.07}, "sites": [["Ca", "4i", 0.2506, 0, 0.7721], ["Ta", "2a", 0, 0, 0], ["Mo", "2d", 0, 0.5, 0.5], ["O", "4i", 0.2396, 0, 0.3476], ["O", "8j", 0.0605, 0.2446, 0.8203]], "relaxed_in": "r²SCAN+U (U = 2.7 eV on Mo)", "starting_structure": "a calculated one from the Alexandria database"}, "values": {"has_imaginary_modes": true, "most_imaginary_frequency_cm-1": -121, "most_imaginary_at": "q = (1, 0, 0)", "highest_frequency_cm-1": 835, "optical_frequencies_at_gamma_cm-1": [96, 110, 124, 187, 203, 225, 226, 231, 241, 244, 251, 255, 278, 308, 323, 329, 345, 376, 406, 413, 448, 525, 558, 597, 632, 664, 823], "frequencies_at_zone_boundary_cm-1": {"q = (1, 0, 0)": [-121, 83, 94, 126, 138, 145, 173, 178, 182, 206, 210, 211, 212, 297, 312, 329, 330, 335, 355, 374, 395, 406, 460, 460, 518, 556, 593, 668, 733, 822], "q = (0, 0, 1/2)": [23, 106, 106, 127, 127, 136, 165, 171, 199, 213, 222, 239, 240, 253, 265, 278, 298, 337, 337, 372, 400, 413, 457, 491, 593, 595, 615, 622, 760, 817], "q = (1, 0, 1/2)": [48, 86, 103, 124, 131, 136, 143, 170, 206, 218, 229, 239, 243, 256, 292, 308, 310, 331, 337, 353, 377, 432, 472, 473, 588, 592, 614, 623, 764, 817], "q = (1/2, 1/2, 0)": [75, 93, 101, 127, 129, 183, 185, 197, 199, 228, 231, 233, 240, 273, 288, 290, 303, 318, 342, 382, 393, 420, 432, 453, 584, 588, 633, 634, 758, 814], "q = (1/2, 1/2, 1/2)": [87, 90, 126, 135, 149, 149, 156, 164, 182, 214, 219, 250, 252, 254, 282, 306, 311, 356, 357, 369, 382, 390, 457, 462, 524, 565, 580, 641, 766, 815]}, "dispersion_cm-1": {"(ζ, 0, 0)": {"ζ = 0": [0, 0, 0, 96, 110, 124, 193, 203, 225, 226, 231, 242, 251, 252, 277, 278, 323, 329, 330, 375, 406, 411, 413, 448, 558, 596, 632, 664, 708, 823], "ζ = 1/2*": [-92, 79, 99, 116, 129, 167, 168, 179, 185, 211, 216, 228, 232, 291, 301, 305, 311, 335, 341, 369, 396, 426, 442, 450, 570, 589, 610, 680, 734, 835], "ζ = 1": [-121, 83, 94, 126, 138, 145, 173, 178, 182, 206, 210, 211, 212, 297, 312, 329, 330, 335, 355, 374, 395, 406, 460, 460, 518, 556, 593, 668, 733, 822]}, "(0, ζ, 0)": {"ζ = 0": [0, 0, 0, 110, 124, 151, 187, 203, 225, 226, 231, 243, 245, 251, 255, 296, 308, 329, 345, 376, 382, 406, 413, 448, 525, 597, 632, 664, 742, 823], "ζ = 1/2*": [76, 82, 115, 121, 132, 157, 168, 179, 204, 217, 243, 253, 263, 277, 282, 295, 302, 311, 332, 377, 387, 423, 442, 448, 516, 609, 618, 625, 751, 803], "ζ = 1": [-121, 83, 94, 126, 138, 145, 173, 178, 182, 206, 210, 211, 212, 297, 312, 329, 330, 335, 355, 374, 395, 406, 460, 460, 518, 556, 593, 668, 733, 822]}, "(0, 0, ζ)": {"ζ = 0": [0, 0, 0, 96, 110, 124, 187, 203, 225, 226, 231, 241, 246, 251, 267, 278, 308, 323, 329, 369, 406, 413, 443, 448, 557, 558, 632, 664, 738, 823], "ζ = 1/4*": [31, 65, 104, 111, 117, 154, 161, 179, 196, 208, 218, 244, 252, 262, 274, 278, 293, 324, 342, 370, 404, 414, 447, 473, 563, 573, 624, 656, 747, 823], "ζ = 1/2": [23, 106, 106, 127, 127, 136, 165, 171, 199, 213, 222, 239, 240, 253, 265, 278, 298, 337, 337, 372, 400, 413, 457, 491, 593, 595, 615, 622, 760, 817]}}, "density_of_states": {"bin_width_cm-1": 50, "percent_of_modes": [1, 5, 12, 11, 13, 9, 11, 8, 5, 5, 2, 5, 5, 1, 1, 2, 3], "percent_imaginary": 0.8}, "mean_frequency_cm-1": null, "zero_point_energy_meV_per_atom": null, "vibrational_entropy_J_per_K_mol_atoms": null, "isochoric_heat_capacity_J_per_K_mol_atoms": null}, "ground_state": {"method": "r²SCAN+U", "program": "our DFT code", "energy_above_hull_meV_per_atom": 0, "magnetic_order": "antiferromagnetic"}, "notes_on_the_results": {"notes": ["There are imaginary modes at 1 of the 8 wavevectors that were calculated. The lowest calculated mode is 121i cm⁻¹ at the zone-boundary point q = (1, 0, 0). It has 61% of its kinetic energy on O and 39% on Ca. O moves furthest. So the crystal would distort at 0 K, unless zero-point motion prevents it. Heat can make such a structure stable, which harmonic phonons can't show.", "The optical frequencies at Γ are without the shift of the longitudinal modes, which takes none above the highest.", "The sums over the modes don't count as values, since they need every mode to be real. With every imaginary mode, which is 0.8% of all, taken as a real one of the same size, the sums over the zone give a mean frequency of 334 cm⁻¹, a zero-point energy of 62.1 meV per atom, and at 298 K an entropy of 20.9 and a heat capacity of 19.7 J/(K·mol of atoms). The lowest gap in the spectrum runs from 491 to 516 cm⁻¹.", "The forces are those of its calculated antiferromagnetic order at 0 K."]}, "run_times": {"this_property": ["Our DFT code, r²SCAN+U single point, 151 runs (spin-polarised): from 15 s (20 atoms, 96 k-points) to 64 s (40 atoms, 48 k-points) on 16 vCPUs, summing to 77 min.", "Our DFT code, PBEsol+U single point (20 atoms, 36 k-points, spin-polarised): 10 s on 4 vCPUs (AMD EPYC).", "Our DFT code, PBEsol+U single point (20 atoms, 150 k-points, spin-polarised): 14 s on 16 vCPUs (AMD EPYC).", "Our DFT code, PBEsol+U relaxation (20 atoms, 36 k-points, spin-polarised, 5 steps): 17 s on 16 vCPUs (AMD EPYC).", "Our DFT code, PBEsol+U single point with band energies, 2 runs (20 atoms, 150 k-points, spin-polarised): 20 s (bands at 49 k-points) and 30 s (bands at 146 k-points) on 16 vCPUs (AMD EPYC).", "Our DFT code, PBEsol+U DFPT permittivity and Born charges with their ground state (20 atoms, 64 k-points, further k-points of its own for the field's response, spin-polarised): 51 s on 16 vCPUs (AMD EPYC).", "phonopy, phonon spectrum and thermal properties from given force constants (10 atoms): 5 s on 4 vCPUs (Intel Xeon).", "phonopy, phonon density of states from given force constants (10 atoms): 2 s on 4 vCPUs (Intel Xeon).", "phonopy, phonon dispersion from given force constants (10 atoms): 2 s on 4 vCPUs (Intel Xeon).", "Together these used 21 vCPU-hours."]}}